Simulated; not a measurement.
{"material": "AlN with Sc on 41.7% of the cation sites, with the dopants in quasi-random arrangement 3, stress-free", "wanted": "its permittivity, stiffness and piezoelectric constants", "series": ["AlN with 20 Sc on cation sites, in a cell of 48 formula units, stress-free: the dopants' arrangement changes", "AlN with n Sc on cation sites, in a cell of 48 formula units, with the dopants in quasi-random arrangement 3, stress-free: the number n changes"], "method": "Plane-wave PAW DFT in our DFT code, at 0 K, in a neutral periodic cell of 48 formula units, Al28Sc20N48, with a smooth cutoff centred at 570 eV (510 in HSE06). Structures were searched with the learned potential PET-MAD, and relaxed on the forces of r²SCAN+rVV10. The cations are in one fixed quasi-random arrangement. The cell's a and c are relaxed, and it keeps its hexagonal shape. Values in r²SCAN, PBEsol, LDA and HSE06 are each relaxed again in that functional, on its own lattice. Gaps are between the last filled and the first empty level on four k-points that include Γ, after a search for lower electronic states. Optical permittivities and Born charges are by perturbation theory, on k-points that our DFT code refines. The ions' harmonic response, the stiffness and the Berry phases are by finite differences on the k-point (¼, ¼, ¼), and in HSE06 on those four points.", "definitions": "Permittivities are relative and at fixed strain, stiffnesses are at fixed field, and piezoelectric constants are the proper ones. All are those of one domain, with no part from moving walls, hopping defects or a change of phase. Axis 3 is c, from a cation to the anion that it bonds along c, and the tensors are averaged about it. d33f = e33/C33 and e31f = e31 − e33·C13/C33 are a clamped film's, kt² = e33²/(e33² + ε₀·ε33·C33), and the sound speed is the longitudinal one at open circuit. The effective polar frequency is that at which one vibration with all the Born charges' strength would give the ions' part of the permittivity. The shifts are means along axis 3, for a field or a strain along it, and linearity is tested only there. Coordinations are Hoppe's effective ones.", "known_errors": ["Mean errors of r²SCAN+rVV10 against measurements at room temperature, with marks that were set beforehand: undoped wurtzites' stiffness, 5% on 15 values (mark 10%); undoped wurtzites' piezoelectric constants, 17% on 6 values (mark 20%); undoped wurtzites' static permittivity, 8% on 5 values (mark 15%); AlScN's stiffness, 5% on 14 values (mark 10%) and 8% on 6 changes with doping (mark 50%); AlScN's piezoelectric constants e, 10% on 11 values (mark 20%) and 22% on 2 changes with doping (mark 50%); AlScN's piezoelectric constants d, 13% on 7 values (mark 30%); d33 in wurtzite alloys other than AlScN, 57% on 4 values (mark 30%), which misses; their gain in d33, 37% on 6 changes with doping (mark 50%); AlN alloys' coupling, 36% on 7 values (mark 30%) and 65% on 2 changes with doping (mark 50%), which misses; AlN alloys' sound speed, 6% on 5 values (mark 7%) and 20% on 3 changes with doping (mark 50%); AlN alloys' static permittivity, 19% on 8 values (mark 20%); wurtzites' optical permittivity, 12% on 11 values (mark 10%) and 37% on 5 changes with doping (mark 50%), which misses.", "For AlN and its alloys alone, the sizes were off by these amounts: static permittivity −35 to +15% (9 values); constants e −13 to +24% (14 values); constants d −22 to +28% (9 values); coupling −4 to +94% (7 values); stiffness −16 to +14% (19 values); optical permittivity −6 to −3% (3 values).", "Most alloys' measured values are films' or resonators', and laboratories differ by up to about half, so that error may not all be the method's. Strained films, GaN's piezoelectric constants and hosts other than AlN, GaN and ZnO weren't checked against measurements.", "Against denser k-meshes, in three alloys, the semilocal permittivities, stiffnesses and e33 moved by 0.2% at most, and the shears' e by under 2%.", "In 8 polar cells VASP, along our DFT code's patterns of shifts, differed on average by 12.6% in the ions' part of ε33, 1.2% in e33 and 0.3% in C33.", "In 12 nitride alloys, the standard deviation between two or three quasi-random arrangements was 0 to 8% in e33, 1 to 12% in d33f and 0 to 5% in ε33."], "doubts": ["Some of these results are doubtful; see the notes after them."], "phases": {"wurtzite": {"static_permittivity_33": {"r²SCAN+rVV10": 14.41, "r²SCAN": 14.24, "PBEsol": 15.98, "LDA": 16.24, "HSE06": 14.16}, "static_permittivity_11": {"r²SCAN+rVV10": 9.82, "r²SCAN": 9.86, "PBEsol": 10.42, "LDA": 10.27, "HSE06": 9.59}, "optical_permittivity_33": {"r²SCAN+rVV10": 5.42, "r²SCAN": 5.39, "PBEsol": 5.99, "LDA": 5.96, "HSE06": 5.13}, "optical_permittivity_11": {"r²SCAN+rVV10": 5.16, "r²SCAN": 5.13, "PBEsol": 5.63, "LDA": 5.61, "HSE06": 4.88}, "e33_C_per_m2": {"r²SCAN+rVV10": 3.07, "r²SCAN": 2.92, "PBEsol": 3.38, "LDA": 3.67, "HSE06": 3.06}, "e31_C_per_m2": {"r²SCAN+rVV10": -0.79, "r²SCAN": -0.75, "PBEsol": -0.83, "LDA": -0.9, "HSE06": -0.77}, "e15_C_per_m2": {"r²SCAN+rVV10": -0.17, "r²SCAN": -0.17, "PBEsol": -0.17, "LDA": -0.17, "HSE06": -0.16}, "d33_pm_per_V": {"r²SCAN+rVV10": 44.7, "r²SCAN": 39.3, "PBEsol": 71.1, "LDA": 83.5, "HSE06": 45.1}, "d31_pm_per_V": {"r²SCAN+rVV10": -15.2, "r²SCAN": -13.5, "PBEsol": -23.8, "LDA": -27.6, "HSE06": -15.3}, "d15_pm_per_V": {"r²SCAN+rVV10": -1.6, "r²SCAN": -1.5, "PBEsol": -1.6, "LDA": -1.5, "HSE06": -1.5}, "d33f_pm_per_V": {"r²SCAN+rVV10": 18.89, "r²SCAN": 17.5, "PBEsol": 24.5, "LDA": 26.3, "HSE06": 19.0}, "e31f_C_per_m2": {"r²SCAN+rVV10": -3.38, "r²SCAN": -3.11, "PBEsol": -4.15, "LDA": -4.69, "HSE06": -3.37}, "thickness_coupling_kt2_percent": {"r²SCAN+rVV10": 31.2, "r²SCAN": 28.8, "PBEsol": 37.0, "LDA": 40.1, "HSE06": 31.6}, "C33_GPa": {"r²SCAN+rVV10": 162, "r²SCAN": 167, "PBEsol": 138, "LDA": 139, "HSE06": 161}, "C11_GPa": {"r²SCAN+rVV10": 296, "r²SCAN": 294, "PBEsol": 282, "LDA": 297, "HSE06": 298}, "C12_GPa": {"r²SCAN+rVV10": 159, "r²SCAN": 154, "PBEsol": 158, "LDA": 172, "HSE06": 156}, "C13_GPa": {"r²SCAN+rVV10": 137, "r²SCAN": 135, "PBEsol": 135, "LDA": 144, "HSE06": 137}, "C44_GPa": {"r²SCAN+rVV10": 109, "r²SCAN": 107, "PBEsol": 106, "LDA": 114, "HSE06": 111}, "sound_speed_along_c_km_per_s": {"r²SCAN+rVV10": 8.3, "r²SCAN": 8.29, "PBEsol": 7.98, "LDA": 8.12, "HSE06": 8.3}, "gap_eV": {"r²SCAN+rVV10": 3.51, "r²SCAN": 3.6, "PBEsol": 2.9, "LDA": 2.73, "HSE06": 4.39}, "lattice_constants_A": {"r²SCAN+rVV10": [3.318, 4.933], "r²SCAN": [3.318, 4.963], "PBEsol": [3.33, 4.878], "LDA": [3.313, 4.792], "HSE06": [3.318, 4.939]}, "what_explains_them_in_r²SCAN+rVV10": {"c_over_a": 1.487, "mean_u": 0.4044, "least_and_most_buckling_of_a_column_A": [0.3, 0.59], "volume_per_cation_site_A3": 23.52, "density_g_per_cm3": 3.423, "by_element": {"Al": {"coordination": 4.0, "bond_A": 1.913, "bader_charge_e": 2.49, "born_charge_11_33_e": [2.67, 2.8], "shift_against_N_pm_per_MV_per_cm": 0.3, "shift_against_N_pm_per_percent_of_strain": 1.19}, "Sc": {"coordination": 4.0, "bond_A": 2.078, "bader_charge_e": 1.88, "born_charge_11_33_e": [3.01, 3.28], "shift_against_N_pm_per_MV_per_cm": 0.5, "shift_against_N_pm_per_percent_of_strain": 2.43}, "N": {"coordination": 3.8, "bond_A": 1.964, "bader_charge_e": -2.24, "born_charge_11_33_e": [-2.81, -3.0]}}, "largest_shear_stress_that_the_held_shape_leaves_GPa": 0.6, "effective_polar_frequency_11_33_per_cm": [602, 462], "ions'_part_of_the_permittivity_33": {"linear": 8.99, "between fields of ±1 MV/cm": 8.97}, "with_the_ions_clamped": {"e33_C_per_m2": -0.46, "C33_GPa": 340}, "ions'_part_of_e33_C_per_m2": {"linear": 3.53, "between strains of ±0.5%": 3.53}}}}, "changes": {"from": "AlN with Sc on 41.7% of the cation sites, stress-free", "the wurtzite phase's static permittivity along c": {"r²SCAN+rVV10": 0.34, "r²SCAN": 0.38, "PBEsol": 0.56, "LDA": 0.5, "HSE06": 0.34, "methods_agree_on_the_sign": "yes"}, "the wurtzite phase's e33, in C/m²": {"r²SCAN+rVV10": 0.19, "r²SCAN": 0.23, "PBEsol": 0.21, "LDA": 0.15, "HSE06": 0.2, "methods_agree_on_the_sign": "yes"}, "the wurtzite phase's d33 with its plane clamped, in pm/V": {"r²SCAN+rVV10": 1.74, "r²SCAN": 2.22, "PBEsol": 2.12, "LDA": 0.37, "HSE06": 2.03, "methods_agree_on_the_sign": "yes"}, "the wurtzite phase's thickness coupling kt², in %": {"r²SCAN+rVV10": 2.8, "r²SCAN": 3.7, "PBEsol": 2.8, "LDA": 0.5, "HSE06": 3.2, "methods_agree_on_the_sign": "yes"}, "the wurtzite phase's C33, in GPa": {"r²SCAN+rVV10": -6, "r²SCAN": -9, "PBEsol": -4, "LDA": 3, "HSE06": -8, "methods_agree_on_the_sign": "no"}}, "r²SCAN+rVV10_structure_of_the_wurtzite_phase": {"cell_A": [[9.955, 0.0, 0.0], [0.0, 11.495, 0.0], [0.0, 0.0, 9.866]], "fractional_positions": {"Al": "0.9979 0.0077 0.0035; 0.1661 0.2410 0.0053; 0.0002 0.1659 0.2548; 0.1711 0.4017 0.2590; 0.0017 0.0106 0.5033; 0.1695 0.2439 0.5015; 0.0051 0.1655 0.7539; 0.9874 0.6639 0.7640; 0.1685 0.9278 0.7615; 0.3306 0.0076 0.0082; 0.3353 0.1695 0.2535; 0.4968 0.2516 0.5138; 0.3272 0.1598 0.7543; 0.4992 0.4201 0.7579; 0.3284 0.4886 0.0032; 0.5068 0.9209 0.2535; 0.3377 0.4943 0.5041; 0.3372 0.6619 0.7597; 0.4914 0.9220 0.7546; 0.8415 0.2410 0.0003; 0.6643 0.0093 0.5116; 0.8356 0.2442 0.5086; 0.6690 0.1702 0.7492; 0.8338 0.4092 0.7605; 0.8325 0.7616 0.0106; 0.6640 0.6762 0.2504; 0.8290 0.9278 0.2577; 0.6708 0.6713 0.7563", "Sc": "0.1756 0.4088 0.7391; 0.0097 0.4886 0.9910; 0.1624 0.7541 0.9780; 0.9972 0.6633 0.2328; 0.1617 0.9244 0.2364; 0.0002 0.4934 0.4968; 0.1633 0.7509 0.5088; 0.4965 0.2466 0.9823; 0.4982 0.4147 0.2441; 0.3332 0.0052 0.4906; 0.4973 0.7551 0.9925; 0.3307 0.6602 0.2399; 0.4980 0.7514 0.4981; 0.6696 0.9981 0.9883; 0.6658 0.1629 0.2532; 0.8335 0.4100 0.2398; 0.6705 0.5078 0.9850; 0.6664 0.4957 0.5060; 0.8327 0.7561 0.4842; 0.8385 0.9176 0.7381", "N": "0.9825 0.0098 0.1956; 0.1669 0.2402 0.2012; 0.0016 0.1701 0.4482; 0.1803 0.4052 0.4586; 0.0146 0.0079 0.6959; 0.1684 0.2330 0.6918; 0.0031 0.1664 0.9458; 0.1825 0.3971 0.9461; 0.0163 0.4839 0.2078; 0.1659 0.7532 0.1902; 0.0009 0.6635 0.4430; 0.1522 0.9233 0.4470; 0.9913 0.5012 0.7195; 0.1631 0.7517 0.7319; 0.9804 0.6673 0.9616; 0.1651 0.9365 0.9585; 0.3480 0.0085 0.2052; 0.4918 0.2430 0.1923; 0.3369 0.1797 0.4467; 0.4927 0.4083 0.4579; 0.3314 0.9986 0.7023; 0.4957 0.2515 0.7131; 0.3175 0.1594 0.9443; 0.4910 0.4231 0.9501; 0.3184 0.4847 0.1939; 0.5052 0.7599 0.2084; 0.3287 0.6530 0.4522; 0.5149 0.9262 0.4467; 0.3490 0.5065 0.6960; 0.4989 0.7525 0.7181; 0.3310 0.6476 0.9533; 0.4813 0.9285 0.9446; 0.6668 0.9918 0.1990; 0.8438 0.2377 0.1913; 0.6635 0.1712 0.4697; 0.8312 0.3992 0.4515; 0.6526 0.0064 0.7072; 0.8386 0.2474 0.7011; 0.6823 0.1708 0.9413; 0.8359 0.3992 0.9542; 0.6676 0.5177 0.1985; 0.8215 0.7658 0.2088; 0.6643 0.6648 0.4424; 0.8322 0.9409 0.4584; 0.6690 0.4995 0.7257; 0.8334 0.7392 0.6959; 0.6800 0.6862 0.9456; 0.8523 0.9146 0.9468"}}, "notes_on_the_results": {"doubts": ["The wurtzite phase's softest strain has a modulus of 65 GPa in r²SCAN+rVV10, 67 GPa in r²SCAN, 45 GPa in PBEsol, 42 GPa in LDA and 64 GPa in HSE06, so the constants d that involve it are uncertain."]}, "run_times": ["one phase's search with PET-MAD, and its r²SCAN+rVV10 relaxations in our DFT code (96 atoms): 166 s on 4 vCPUs (AMD EPYC).", "one phase's search with PET-MAD, and its r²SCAN+rVV10 relaxations in our DFT code (96 atoms): 214 s on 8 vCPUs (AMD EPYC).", "r²SCAN+rVV10 relaxations and responses to fields and strains, for 1 phase, in our DFT code (96 atoms): 1,015 s on 8 vCPUs (AMD EPYC).", "the phases relaxed again in r²SCAN, in our DFT code, with steps from PET-MAD (96 atoms): 62 s on 4 vCPUs (AMD EPYC).", "r²SCAN relaxations and responses to fields and strains, for 1 phase, in our DFT code (96 atoms): 648 s on 8 vCPUs (AMD EPYC).", "the phases relaxed again in PBEsol, in our DFT code, with steps from PET-MAD (96 atoms): 48 s on 4 vCPUs (AMD EPYC).", "PBEsol relaxations and responses to fields and strains, for 1 phase, in our DFT code (96 atoms): 511 s on 8 vCPUs (AMD EPYC).", "the phases relaxed again in LDA, in our DFT code, with steps from PET-MAD (96 atoms): 72 s on 4 vCPUs (AMD EPYC).", "LDA relaxations and responses to fields and strains, for 1 phase, in our DFT code (96 atoms): 392 s on 8 vCPUs (AMD EPYC).", "HSE06 relaxations and responses to fields and strains, for 1 phase, in our DFT code (96 atoms): 134 s on one H200."]}